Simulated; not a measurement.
{"formula": "Mg10Si3O14(OH)4", "space_group": "Pnnm", "property": "the elastic constants, and the bulk, shear and Young's moduli", "method": {"name": "small strains, starting from the crystal as relaxed in LAK", "program": "VASP 6.6.1", "run_in": "LAK", "as_run": ["VASP strained the relaxed crystal, in LAK."], "in_general": "The cell is strained slightly along each independent direction, its atoms are relaxed, and the elastic constants are read from the stresses, in the ground state's own method and magnetic order. The moduli are Hill's means for a dense polycrystal at 0 K. They say how a perfect crystal gives at first, and nothing of when it yields or breaks. Our DFT code, VASP or ABINIT gives the forces and stresses, and our own scripts fit the constants to them. Outside our DFT code they also relax the atoms, and they correct VASP's stress for its cutoff."}, "notes": ["VASP strained the relaxed crystal, in LAK."], "values": {"bulk_modulus_in_GPa": 155, "shear_modulus_in_GPa": 102, "Young's_modulus_in_GPa": 250}, "structure": {"cell": {"a": 5.103, "b": 13.996, "c": 8.718}, "sites": [["Mg", "4e", 0, 0, 0.3421], ["Mg", "4f", 0, 0.5, 0.3211], ["Mg", "4g", 0.3292, 0.1735, 0], ["Mg", "8h", 0.159, 0.8235, 0.176], ["H", "8h", 0.0752, 0.1925, 0.3967], ["Si", "2a", 0, 0, 0], ["Si", "4g", 0.0139, 0.3762, 0], ["O", "4g", 0.006, 0.2586, 0], ["O", "4g", 0.292, 0.5851, 0], ["O", "4g", 0.3055, 0.921, 0], ["O", "8h", 0.0159, 0.2484, 0.3408], ["O", "8h", 0.1441, 0.0733, 0.1453], ["O", "8h", 0.1682, 0.4133, 0.1565]], "relaxed_in": "LAK", "starting_structure": "a published one from the Crystallography Open Database, whose coordinates are uncertain"}, "notes_on_the_results": {"notes": ["Elastic constants in GPa (atoms relaxed under strains of about 1%, x along a and y in the plane of a and b): C₁₁ = 286, C₁₂ = 69.3, C₁₃ = 98.2, C₂₂ = 322, C₂₃ = 77.0, C₃₃ = 299, C₄₄ = 93.7, C₅₅ = 102, C₆₆ = 93.5.", "A polycrystal, by Hill's mean: bulk modulus 155 GPa, shear modulus 102 GPa, Young's modulus 250 GPa, Poisson's ratio 0.23."]}, "run_times": {"this_calculation": ["The learned potential PET-OMat, finite-difference Hessian to precondition DFT's relaxation, 7 runs (70 atoms): 19 to 28 s each on 4 vCPUs, summing to 3.0 min.", "VASP, LAK relaxation in a fixed cell for the elastic constants, 6 runs (70 atoms, 36 k-points): from 16 min to 35 min (both of those: 4 steps) on 32 vCPUs (AMD EPYC), summing to 2.3 h.", "VASP, LAK relaxation in a fixed cell for the elastic constants (70 atoms, 36 k-points, 1 step): 22 min on 16 vCPUs (AMD EPYC).", "Together these used 81 vCPU-hours."]}}